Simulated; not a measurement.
{"formula": "Ti5Ge3", "space_group": "P6_3/mcm", "property": "an error bar on a formation energy", "method": {"name": "BEEF-vdW's ensemble, starting from the crystal as relaxed in r²SCAN", "program": "VASP 6.6.1", "settings": {"compare": "elements"}, "run_in": "BEEF-vdW", "as_run": ["Energies in BEEF-vdW, by VASP. Each spread is one standard deviation over its ensemble of functionals, with the structures and densities held.", "The crystal was relaxed again in BEEF-vdW, without spin, as its ground state had no moments, and its volume grew by 1.3%."], "by_quantity": ["formation energy: BEEF-vdW, with its ensemble's spread"], "in_general": "The crystal, its elements and competing phases are relaxed in BEEF-vdW, which has an ensemble of variants (Wellendorff et al., 2012). All variants are GGAs with the same dispersion, so their spread misses shared errors. Of our 124 nonmagnetic compounds, 65% had a measured enthalpy within one spread. BEEF-vdW's formation enthalpies averaged 0.18 eV per atom too shallow for insulators, 0.12 for carbides, nitrides and borides, and about right for intermetallics. VASP gives the energies, their parts, forces and stresses, and ASE makes the ensemble's members from the parts. Our own scripts step the structures to their minima, take differences between phases, and work out the members' spread and shares."}, "notes": ["Energies in BEEF-vdW, by VASP. Each spread is one standard deviation over its ensemble of functionals, with the structures and densities held.", "It wasn't set against any competing phase."], "values": {"formation_energy_in_BEEF-vdW_in_eV_per_atom": -0.658, "spread_of_the_formation_energy_over_BEEF-vdW's_ensemble_in_eV_per_atom": 0.121}, "structure": {"cell": {"a": 7.55, "c": 5.194}, "sites": [["Ti", "4d", "1/3", "2/3", 0], ["Ti", "6g", 0.251, 0, 0.25], ["Ge", "6g", 0.6109, 0, 0.25]], "relaxed_in": "r²SCAN", "starting_structure": "a measured one from the Crystallography Open Database"}, "notes_on_the_results": {"notes": ["The crystal was relaxed again in BEEF-vdW, without spin, as its ground state had no moments, and its volume grew by 1.3%.", "Formation energy: −0.658 eV per atom, with a spread of 0.121, from hcp Ti (space group P6_3/mmc) and Ge (space group Fd-3m)."], "on_the_method": {"uncertainty_of_the_calculation": {"formation energy": "0.12 eV per atom"}}}, "run_times": {"this_calculation": ["VASP, BEEF-vdW single point, 2 runs (16 atoms): 40 s (36 k-points, light settings) and 3.3 min (216 k-points) on 32 vCPUs (Intel Xeon).", "The learned potential PET-OMat, finite-difference Hessian to precondition DFT's relaxation, 2 runs (16 atoms): 7 to 12 s each on 4 vCPUs (AMD EPYC).", "VASP, BEEF-vdW relaxation, 2 runs (16 atoms, 3 steps): 3.4 min (96 k-points) and 11 min (216 k-points) on 32 vCPUs.", "VASP, BEEF-vdW single point with its error ensemble (16 atoms, 216 k-points): 3.2 min on 32 vCPUs (Intel Xeon).", "VASP, BEEF-vdW single point with its error ensemble, 2 runs (2 atoms): 20 s (13×13×13 k-mesh) and 30 s (3,888 k-points) on 16 vCPUs (AMD EPYC).", "Together these used 12 vCPU-hours."]}}